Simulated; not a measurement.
{"formula": "DyZrSb", "space_group": "I4/mmm", "property": "Mössbauer parameters", "of": {"nucleus": "121Sb"}, "method": {"name": "r²SCAN+rVV10", "program": "our DFT code", "known_error": "In our tests its isomer shifts missed 16 measured ones by 0.5 mm/s on average, and its quadrupole couplings missed 83 measured ones of various elements, three of them Sb's, by 10% in the median."}, "notes": ["The parameters are for atoms at rest. Velocities are for the γ ray of 37.13 keV. The coupling is eQVzz, for the ground level's tabulated quadrupole moment Q of −543 mb (Stone, IAEA, INDC(NDS)-0833, 2021).", "The hyperfine field rests on the calculated magnetic order, leaves out its orbital and dipolar parts, and isn't given as a value. At Sb in Pd₂MnSb it was 15% too large (Phys. Rev. C 13, OSTI 7362589).", "The isomer shift is against InSb, from the density at the nucleus by a straight line that is fitted to the measured shifts of 16 sites. In our tests that line put InSb itself at +0.47 mm/s, and not at zero. How well it ranks similar crystals hasn't been tested. Any hyperfine field from the 4f moments of Dy is left out.", "Spin–orbit coupling is left out, which can move the gradients at and beside Sb. In our tests it moved some heavy elements' by next to nothing, and Bi's in Bi₂Se₃ by over half.", "The gradients are those of the magnetic state, whose order, uneven filling of the orbitals or slight distortion can give a site a gradient or an asymmetry that the structure's symmetry forbids.", "The remaining notes are on the crystal's structure and ground state.", "Dy is calculated as trivalent, with its 4f electrons held in the core, so their moment and levels are left out. Its PAW file is pslibrary's, regenerated with an added f projector that was set by agreement with VASP."], "caution": "The crystal's structure or ground state is in some doubt; see the notes after the results.", "values": {"sites": {"Sb": {"isomer_shift_mm_per_s": 2.12, "quadrupole_coupling_mm_per_s": -0.98, "Vzz_1e21_V_per_m2": 2.23, "asymmetry": 0.03, "Vzz_axis": "along c (towards a neighbouring Dy)", "contact_hyperfine_field_T": null}}}, "structure": {"cell": {"a": 4.248, "c": 16.565}, "sites": [["Dy", "4e", 0, 0, 0.1769], ["Zr", "4c", 0, 0.5, 0], ["Sb", "4e", 0, 0, 0.3668]], "relaxed_in": "r²SCAN+rVV10", "starting_structure": "a calculated one from the Materials Project"}, "ground_state": {"method": "r²SCAN+rVV10", "program": "our DFT code", "energy_above_hull_meV_per_atom": 0, "magnetic_order_without_4f_moments": "antiferromagnetic", "kind_of_order_is_decided_in_this_method": false}, "notes_on_the_results": {"notes": ["At Sb the calculation gives a contact hyperfine field of size 1.5 T.", "By Löwdin's projections, Sb's valence shell holds 1.45 s and 3.80 p electrons, of which the p orbital along the axis of Vzz holds 1.27 electrons, and the two across it 1.27 each on average. These counts move charge from anions to cations, so they compare only between sites with like neighbours, and to about 0.03 electron. In our tests an imbalance of under 0.2 electron followed the gradient poorly. In a few test crystals an s electron was worth about −19 mm/s of shift, and a p electron +1.", "The remaining notes are on the crystal's structure and ground state.", "The magnetic order is undecided, since the lowest states are too close to rank with confidence. DFT often gives a metal weak moments, outside its 4f shells, that the real one lacks, so this one's may not be real.", "A further run with spin–orbit coupling ended with markedly other moments than the ground state's, which may or may not be the coupling's doing."]}, "run_times": {"this_property": ["Our DFT code, r²SCAN+rVV10 single point with electric field gradients, 2 runs (12 atoms, spin-polarised): 60 s (288 k-points) and 1.9 min (648 k-points) on 16 vCPUs (AMD EPYC).", "Our DFT code, r²SCAN+rVV10 single point (12 atoms, 288 k-points, spin-polarised): 71 s on 16 vCPUs (AMD EPYC).", "Together these used 65 vCPU-minutes."]}}